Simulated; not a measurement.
{"material": "amorphous Zr₇₁Sr₂₀Hf₉ oxide", "family": "amorphous high-κ oxides", "design": {"base": "Zr", "second": "Sr", "second_percent": 20, "third": "Hf", "third_percent": 9, "fourth": null, "fourth_percent": 0, "nitrogen": 0}, "nominal_atomic_percent": {"Hf": 3.21, "O": 64.29, "Sr": 7.14, "Zr": 25.36}, "method": "One cell of this glass, which learned potentials quenched from the melt and DFT then relaxed. One cell's values scatter about the glass's. Springs kept the hot anions from pairing. So fast a quench leaves more disorder than a real glass has, and the composition may really crystallise or unmix. VASP then calculated the cells in r²SCAN+rVV10 at one k-point, without spin. A cell counts as relaxed if no force is over 0.15 eV/Å. A learned potential proposes how the ions follow a strain or a field, and directions in which it slides are pinned. That can leave one cell's modulus a fifth too high. The moduli are Voigt's averages, an upper bound. Neighbours are counted within 1.32 times the cation's usual distance to its three nearest anions, and their means are over the cations. The mean bond length averages each kind of bond's median. The formation energy is from the elements' crystals and molecules, whose runs had their own cutoff and k-meshes, with no correction. The electrons' responses are plain r²SCAN's. The spectrum is of independent electrons on a finer mesh, with the empty bands raised by HSE06's shift. Tauc's line is fitted where α is 30,000 to 200,000 per cm, and no gap is given where it ends well below the cells' lowest transitions. The index is at 633 nm, from ε∞ in a finite field, with that spectrum's dispersion.", "check_against_measurements": {"summary": "Against measurements on dense films and bulk glasses of oxides and oxynitrides, this method's mean error, and its root-mean-square error in a change, were: density 1% low and 5% (45 cases); Young's modulus 18% low and 21% (29 cases); index 1% high and 3% (34 cases); dielectric constant κ 3% low and 37% (76 cases); Tauc gap 13% low and 23% (31 cases, and 1 with no value). Over amorphous materials of all sorts, they were 1% high and 2% for 50 bond lengths, and 1% high and 13% for 53 coordination numbers. No formation energy or thermal conductivity was compared.", "properties": {"density": {"bar": "met", "least_change_taken_as_resolved": "12%"}, "Young's modulus": {"bar": "missed, with an error in a change of 21% (23% among films), against a bar of 11% and 64% for predicting no change", "least_change_taken_as_resolved": "26%"}, "refractive index": {"bar": "missed, with an error in a change of 4.1% among films, against a bar of 3.5% and 19% for predicting no change", "least_change_taken_as_resolved": "7%"}, "dielectric constant κ": {"bar": "missed, with an error in a change of 37% (45% among films), against a bar of 15% and 90% for predicting no change", "least_change_taken_as_resolved": "57%"}, "Tauc gap": {"bar": "missed, with an error in a change of 23%, against a bar of 9% and 39% for predicting no change", "least_change_taken_as_resolved": "26%"}, "mean bond length": {"bar": "missed, with an error in a change of 2.7% among films, against a bar of 2% and 22% for predicting no change", "least_change_taken_as_resolved": "4%"}, "mean coordination number": {"bar": "missed, with an error in a change of 13% (15% among films), against a bar of 10% and 69% for predicting no change", "least_change_taken_as_resolved": "17%"}}}, "known_limit": "In the comparison with measurements, five of nine films with much La or Zr had a calculated κ of 1.6 to 1.8 times the measured one, though two of LaLuO₃ had a third too little. So a rise in κ that comes from adding either may not be real.", "atoms_in_the_cell": {"Hf": 3, "O": 63, "Sr": 7, "Zr": 25}, "density_g_per_cm3": 5.45, "youngs_modulus_gpa": 104.179, "mean_coordination": 6.257, "mean_bond_length_angstrom": 2.22, "formation_energy_ev_per_atom": -3.612, "static_dielectric_constant": 20.946, "refractive_index": 2.062, "tauc_gap_ev": 5.342, "bulk_modulus_gpa": 89.22, "shear_modulus_gpa": 39.903, "electronic_dielectric_constant": 4.115, "hse06_gap_between_levels_at_gamma_ev": 5.072, "failures": [], "structure_from_the_learned_potential": {"cubic_cell_side_angstrom": 11.084, "positions_angstrom": {"Hf": [[1.794, 3.8, 2.921], [10.455, 2.657, 4.858], [9.297, 3.805, 2.113]], "O": [[4.97, 9.348, 10.81], [1.233, 2.218, 1.602], [3.344, 10.772, 8.449], [8.566, 3.128, 3.966], [9.511, 5.019, 5.635], [8.34, 5.491, 1.783], [3.395, 1.865, 6.391], [7.27, 0.326, 6.178], [4.13, 10.263, 5.599], [0.369, 3.167, 6.68], [1.335, 10.163, 3.713], [1.77, 1.625, 9.526], [6.776, 7.808, 1.14], [6.044, 9.385, 8.254], [1.498, 2.394, 4.584], [10.073, 7.062, 10.908], [2.021, 7.436, 4.134], [10.344, 1.048, 3.67], [10.884, 3.978, 9.23], [10.529, 8.462, 6.971], [5.692, 1.679, 8.499], [6.81, 6.75, 9.413], [3.943, 9.107, 2.285], [2.788, 3.598, 8.198], [1.808, 5.662, 6.772], [1.627, 7.834, 0.971], [9.611, 6.239, 8.015], [4.622, 5.092, 9.342], [3.433, 1.051, 3.362], [10.903, 4.019, 3.417], [1.229, 6.978, 9.439], [4.322, 6.134, 1.248], [1.079, 10.717, 6.164], [5.456, 0.692, 1.586], [6.821, 9.569, 3.349], [1.702, 5.577, 2.078], [10.32, 1.334, 10.521], [3.611, 3.37, 1.953], [2.186, 4.759, 10.563], [10.677, 4.361, 0.707], [11.064, 9.768, 9.604], [10.297, 7.841, 4.478], [2.143, 10.998, 0.985], [3.912, 7.418, 8.515], [4.171, 2.309, 10.662], [7.219, 5.998, 6.532], [8.101, 3.569, 8.55], [7.518, 10.296, 0.199], [2.921, 4.613, 4.482], [6.178, 4.506, 3.468], [10.116, 10.23, 1.408], [9.239, 2.321, 6.511], [4.312, 5.188, 6.684], [8.426, 2.274, 1.332], [4.779, 6.953, 3.787], [8.6, 8.944, 9.233], [2.428, 8.258, 6.486], [8.529, 0.445, 8.644], [7.842, 8.584, 6.021], [5.079, 7.698, 6.26], [6.495, 3.227, 5.942], [6.215, 4.431, 0.556], [7.594, 6.737, 3.992]], "Sr": [[9.166, 7.884, 2.227], [0.034, 0.761, 7.978], [4.781, 2.847, 4.281], [8.417, 5.231, 10.349], [6.707, 1.798, 10.795], [7.998, 0.743, 3.232], [2.474, 9.335, 10.376]], "Zr": [[6.26, 5.899, 2.038], [5.632, 6.248, 7.832], [7.738, 10.007, 7.474], [0.838, 8.827, 5.291], [3.0, 7.345, 2.364], [2.629, 0.395, 5.075], [3.35, 6.599, 5.498], [7.496, 4.644, 4.967], [2.256, 3.665, 6.251], [9.236, 7.068, 6.037], [3.648, 1.733, 8.598], [10.499, 7.88, 9.002], [9.419, 10.624, 10.528], [9.811, 4.155, 7.6], [6.316, 8.111, 4.634], [0.589, 2.772, 10.631], [6.689, 8.568, 10.196], [0.784, 6.105, 0.286], [0.526, 0.165, 2.249], [4.051, 9.28, 7.337], [4.253, 4.38, 0.112], [7.314, 2.042, 7.338], [5.636, 9.747, 1.625], [2.694, 5.66, 8.639], [3.485, 1.336, 1.373]]}}, "structure_relaxed_by_dft": {"cubic_cell_side_angstrom": 11.058, "positions_angstrom": {"Hf": [[1.806, 3.821, 2.899], [10.491, 2.628, 4.851], [9.309, 3.82, 2.126]], "O": [[4.857, 9.322, 10.934], [1.28, 2.187, 1.566], [3.379, 10.743, 8.359], [8.631, 3.121, 3.979], [9.44, 5.059, 5.604], [8.359, 5.506, 1.79], [3.422, 1.842, 6.381], [7.448, 0.249, 6.153], [4.187, 10.186, 5.522], [0.387, 3.179, 6.664], [1.394, 10.116, 3.651], [1.801, 1.541, 9.564], [6.791, 7.757, 1.067], [6.069, 9.314, 8.2], [1.548, 2.375, 4.567], [10.068, 7.07, 10.925], [2.019, 7.466, 4.067], [10.38, 1.01, 3.671], [10.89, 4.047, 9.193], [9.835, 8.786, 7.116], [5.702, 1.68, 8.482], [6.746, 6.722, 9.347], [4.486, 8.896, 2.808], [2.731, 3.56, 8.225], [1.735, 5.634, 6.765], [1.794, 7.863, 0.929], [9.584, 6.287, 7.952], [4.582, 5.084, 9.296], [3.419, 1.025, 3.34], [10.922, 4.01, 3.421], [1.181, 6.996, 9.405], [4.363, 6.147, 1.203], [1.048, 10.701, 6.096], [5.47, 0.787, 1.664], [7.075, 9.561, 3.23], [1.77, 5.628, 2.097], [10.306, 1.369, 10.477], [3.614, 3.384, 1.938], [2.187, 4.769, 10.556], [10.727, 4.363, 0.74], [10.999, 9.783, 9.569], [10.208, 7.867, 4.589], [2.236, 10.891, 1.037], [3.87, 7.41, 8.473], [4.198, 2.312, 10.632], [7.168, 5.876, 6.539], [8.118, 3.542, 8.523], [7.414, 10.355, 0.228], [2.875, 4.593, 4.477], [6.272, 4.322, 3.343], [10.121, 10.201, 1.381], [9.261, 2.317, 6.498], [4.208, 5.106, 6.683], [8.466, 2.269, 1.355], [4.664, 6.618, 3.811], [8.517, 8.903, 9.426], [2.336, 8.264, 6.461], [8.485, 0.419, 8.652], [7.487, 8.494, 5.894], [4.981, 7.604, 6.163], [6.522, 3.104, 5.881], [6.239, 4.418, 0.503], [7.336, 6.736, 3.908]], "Sr": [[9.022, 7.972, 2.282], [0.004, 0.731, 7.952], [4.765, 2.839, 4.233], [8.371, 5.253, 10.33], [6.725, 1.87, 10.799], [7.985, 0.792, 3.39], [2.396, 9.398, 10.24]], "Zr": [[6.273, 5.868, 2.064], [5.573, 6.205, 7.774], [7.903, 9.837, 7.402], [0.845, 8.84, 5.169], [3.115, 7.37, 2.346], [2.663, 0.384, 5.059], [3.255, 6.533, 5.469], [7.462, 4.583, 4.939], [2.282, 3.635, 6.251], [8.986, 7.1, 6.043], [3.666, 1.725, 8.579], [10.384, 7.895, 9.036], [9.346, 10.642, 10.532], [9.794, 4.179, 7.551], [5.99, 8.198, 4.404], [0.613, 2.801, 10.572], [6.568, 8.53, 10.145], [0.822, 6.148, 0.312], [0.55, 0.178, 2.204], [4.092, 9.22, 7.29], [4.27, 4.385, 0.098], [7.358, 1.943, 7.343], [5.795, 9.848, 1.617], [2.634, 5.642, 8.622], [3.486, 1.354, 1.343]]}}, "run_times": ["melt and quench on the learned potential PET-MAD-S 1.6 (with VASP's single points, to correct its pressure), 6 runs (98 to 101 atoms): 7,107 to 9,900 s each on 4 vCPUs (AMD EPYC).", "r²SCAN+rVV10 relaxation in VASP, 6 runs (98 to 101 atoms): 303 to 739 s each on 16 vCPUs (AMD EPYC, Intel Xeon).", "r²SCAN response to a field in VASP, 4 runs (98 to 101 atoms): 1,187 to 2,457 s each on 16 vCPUs (AMD EPYC, Intel Xeon).", "r²SCAN+rVV10 force constants in VASP, 4 runs (98 to 101 atoms): 418 to 804 s each on 16 vCPUs (AMD EPYC, Intel Xeon).", "r²SCAN+rVV10 elastic constants in VASP, 6 runs (98 to 101 atoms): 769 to 1,696 s each on 16 vCPUs (AMD EPYC, Intel Xeon).", "HSE06 levels in VASP, 4 runs (98 to 101 atoms): 269 to 376 s each on 16 vCPUs (AMD EPYC).", "r²SCAN optical spectrum in VASP, 4 runs (98 to 101 atoms): 855 to 1,214 s each on 16 vCPUs (AMD EPYC)."]}